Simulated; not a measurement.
{"formula": "Ba2VF8", "space_group": "C2/m", "property": "relaxed structure and formation energy", "method": {"name": "r²SCAN+U (U = 1 eV on V)", "program": "dft", "known_error": "On oxides and halides with a U in our tests, it missed measured formation enthalpies by 0.03 eV per atom and volumes by 1% on average. Its competing phases and elements may have used any of our builds. Put on one zero, their energies agreed within 0.13 meV per atom in nine of ten, but about one magnetic run in fifty ended in another state."}, "notes": ["A learned potential took the relaxation's first steps, and DFT finished it. No distortion of lower symmetry was looked for, except any that an order of spins or orbitals brings, so the crystal may be unstable against one.", "The hull is built from a list of measured and predicted phases of these elements, in the same method. Most of those were relaxed by a learned potential and then loosely by DFT, which in a few left the potential's cell as it was.", "The energies of the metals with a U, and of O₂, F₂ and Cl₂, each have a shift that is fitted to measured formation enthalpies.", "In our tests on fluorides of Cr and Co, the method favoured the metal's higher valence by about 0.2 eV per metal atom, which bears on the energy above the hull.", "A label such as F1 counts that element's sites, in the structure's order.", "The formation energy is relative to bcc Ba, V's fitted energy and F₂'s fitted energy.", "Our list of phases has no other structure of this formula, so none was compared.", "In our tests on five chlorides and bromides, the gap in r²SCAN with a U was up to 1.5 eV too narrow. We have tested no fluoride, whose gap may be several eV too narrow.", "r²SCAN+U can choose the wrong magnetic order, or give one to a crystal that really has none.", "A U can give moments to a compound with one d electron that really has none, as it does the metal SrVO₃, and VO₂, whose ions really pair."], "caution": "Some of these results are doubtful; see the notes after them.", "values": {"formation_energy_eV_per_atom": -3.713, "energy_above_hull_meV_per_atom": 24, "band_gap_eV": 1.35, "gap_is_direct": true, "least_direct_gap_eV": 1.35, "density_g_per_cm3": 4.67, "volume_Å3_per_atom": 15.45, "magnetic_order": "ferromagnetic", "kind_of_order_is_decided_in_this_method": false, "net_moment_μB_per_formula_unit": 1.0, "dimensions_of_bonding": 3, "is_polar": false, "nearest_neighbours_Å": {"V–F": 1.83, "Ba–F": 2.64}, "neighbours": {"Ba": "10 F (8 at 2.64 to 2.80 and 2 at 3.23 Å)", "V": "6 F (4 at 1.83 and 2 at 1.87 Å) [VF₆ octahedron]", "F1": "4 Ba (2 at 2.71 and 2 at 2.77 Å)", "F2": "1 V at 1.87 Å and 2 Ba at 2.80 Å", "F3": "1 V at 1.83 Å and 2 Ba at 2.64 and 3.23 Å"}, "shortest_distances_of_other_pairs_Å": {"Ba–V": 3.98}, "lowest_mixture_of_other_formulas": [{"formula": "BaVF6", "space_group": "R-3m", "share_of_atoms": 0.727, "formation_energy_eV_per_atom": -3.564, "structure_is_by_analogy": true}, {"formula": "BaF2", "space_group": "Fm-3m", "share_of_atoms": 0.273, "formation_energy_eV_per_atom": -4.197, "structure_is_from": "the Materials Project"}], "energy_above_that_mixture_meV_per_atom": 24}, "structure": {"cell": {"a": 6.351, "b": 14.874, "c": 4.702, "beta": 130.08}, "sites": [["Ba", "4g", 0, 0.3384, 0], ["V", "2a", 0, 0, 0], ["F", "4h", 0, 0.2401, 0.5], ["F", "4i", 0.2278, 0, 0.8776], ["F", "8j", 0.2219, 0.0884, 0.3362]], "relaxed_in": "r²SCAN+U (U = 1 eV on V)", "before_relaxation": {"source": "a calculated one from the Alexandria database", "space_group": "C2/m", "cell": {"a": 6.506, "b": 15.313, "c": 4.756, "beta": 130.72}, "sites": [["Ba", "4g", 0, 0.3378, 0], ["V", "2a", 0, 0, 0], ["F", "4h", 0, 0.2402, 0.5], ["F", "4i", 0.2311, 0, 0.889], ["F", "8j", 0.2187, 0.0902, 0.3333]]}}, "notes_on_the_results": {"notes": ["Another state ties with parallel spins, which are shown by convention.", "The lowest orders that were compared lie within 1 meV per magnetic atom of each other, so in this method the crystal would order only below about 10 K, if at all, unless other pairs of spins couple more strongly.", "Through its 10 F, Ba shares faces with 2 Ba, edges with 5 Ba and 2 V, and corners with 2 Ba and 2 V. Through its 6 F, V shares edges with 4 Ba, and corners with 4 Ba.", "The magnetic order is undecided, since the lowest states are too close to rank with confidence.", "The gap depends on the order: in r²SCAN+U and on the same k-points, another state, with opposed spins and no net moment, has a gap that is 0.16 eV wider.", "Occupations of the d shells' natural orbitals, out of 1 for each spin, with U = 1 eV on V: V, majority 0.99, 0.30, 0.28, 0.19, 0.18 and minority 0.27, 0.26, 0.17, 0.16, 0.12.", "The electrons with a U may settle in several states, and this is the lowest that a search found in this cell.", "The band gap is direct, at the zone-boundary point k = (0, 1, 0). Both edges of the gap belong to the majority spin. Here k is in the reciprocal axes of the conventional cell."]}, "run_times": {"relaxation_and_ground_state": ["The learned potential PET-OMat, first guess at the structure, which DFT may not use (11 atoms): 10 s on 4 vCPUs (AMD EPYC).", "r²SCAN+U single point, 11 runs: from 8 s (11 atoms, 60 k-points, light settings) to 23 s (22 atoms, 30 k-points, spin-polarised, light settings) on 4 vCPUs (AMD EPYC), summing to 2.6 min.", "r²SCAN+U single point, 5 runs (spin-polarised): from 7 s (22 atoms, 30 k-points, light settings) to 21 s (22 atoms, 108 k-points) on 16 vCPUs (AMD EPYC), summing to 57 s.", "r²SCAN+U search for the lowest filling of the orbitals, 2 runs (11 atoms, spin-polarised, light settings): 7 s (15 k-points) and 41 s (12 k-points) on 4 vCPUs (AMD EPYC).", "r²SCAN+U relaxation (11 atoms, 60 k-points, spin-polarised, 6 steps): 14 s on 16 vCPUs (AMD EPYC).", "r²SCAN+U single point with band energies, 2 runs (11 atoms, 216 k-points, spin-polarised): 17 s (bands at 5 k-points) and 25 s (bands at 121 k-points) on 16 vCPUs (AMD EPYC).", "Together these used 44 vCPU-minutes."]}}